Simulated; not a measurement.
{"property": "core-level binding energies and their shifts (XPS)", "surface": "bare AlN(10-10)", "species": "GaEt3 (triethylgallium), adsorbed whole. Its Ga is bonded to 1 N of the surface; 1 of its C is bonded to 1 Al of the surface.", "structure_from": "r²SCAN+rVV10 in our DFT code relaxed it, after a search with a learned potential. It's the lowest structure found in which the adsorbate stays whole, but the search also met a lower product of a reaction. In that functional it lies at -2.82 eV from the clean slab and the free adsorbate.", "slab": "The slab was cut from the bulk crystal, with 4 bilayers and a bare, relaxed back. The lowest 2 are held. Here its cell has 48 Al, 48 N, Ga, 6 C and 15 H in all, on 0.93 nm², which makes 1.08 of the added species per nm².", "definition": "A binding energy is the energy that takes one electron out of that atom's core shell, with the other electrons relaxed and the nuclei held, as in the main line of an X-ray photoelectron spectrum (XPS). It counts from the clean face's vacuum level, with the substrate's own lines held where they are on the clean face, as spectra are aligned in practice. A measured spectrum counts from the sample's Fermi level, and so lies several eV lower, so it's the distances between the lines here, the substrate's included, that compare with one. A shift is this line less the other, so that a positive one is a higher binding energy. Its initial-state part is the change in the depth of the shell's Kohn–Sham level without a hole, and its final-state part is the rest, which is negative where the hole is better screened. Satellites, multiplets and vibrations are left out.", "method": "Plane-wave PAW DFT in VASP 6.6.1, in r²SCAN, HSE06 and PBEsol, all on that one structure, with a cutoff of 450 eV, real-space projectors, Gaussian smearing of 0.05 eV, the Γ point, and the Coulomb kernel cut off across the vacuum. The PAW files are Al_GW, N_GW, Ga_d, C and H. Each energy is the difference of two self-consistent total energies, with and without the hole (ΔSCF). The hole is spherical and has no spin, and the rest of the core is frozen. The runs have no spin. The electron leaves the slab. Our own classical correction turns the thin slab, with a hole in every cell, into a thick solid with one hole. It treats the hole as a charge in a layered dielectric (after Komsa and Pasquarello, Phys. Rev. Lett. 110, 095505, 2013), whose permittivity is the slab's own answer to a field in r²SCAN. With a hole the bands' fillings are held, with few or no empty bands, so VASP's warnings of too few bands and of their order are expected. The energy is minimised until a step gains under 3 meV, or for at most 16 steps (twice, if those still gain over 30), in PBEsol from the ground state's orbitals, and then in each other functional from the last one's. That aims at the state which grows out of the ground state, though where the hole pulls an empty level down, electrons can drift into it. Charges are Bader's, from critic2, and count the hole's own. They're only a rough guide to a shift, since a hole makes its atom's basin swell, and the border between two atoms of one element moves easily. So a species' gain of Bader electrons overstates what the hole draws from the slab, most of all where its atom is bonded to the surface. A bond here is a distance within about 0.4 Å of the sum of two covalent radii.", "scale": "The calculation gives only differences, so each functional is made to match one measured line of each element, which no shift depends on: Ga 2p3/2 at 1116.4 eV from the Fermi level in gallium (as given by the X-Ray Data Booklet), with HSE06 made to match r²SCAN on GaMe3 gas instead; C 1s at 290.84 eV in CH4 gas (as given by Wang and Chong, 2025); Al 2p3/2 at 72.7 eV from the Fermi level in aluminium (as given by Preobrajenski et al., 2021), with HSE06 made to match r²SCAN on AlCl3 gas instead; N 1s at 405.52 eV in NH3 gas (as given by Jana and Herbert, 2023). ", "known_errors": "Our lab check was on OH, water and small molecules on oxides, half of them on TiO₂. r²SCAN missed 14 measured shifts between two lines of one element in one sample by 0.30 eV on average, or 11% of their mean size (HSE06 by 0.31 eV and PBEsol by 0.29 eV), and by 1.1 at most, and had the right sign in 14 of the 14 of 0.2 eV or more. It missed 4 distances between lines of unlike elements by 0.34 eV on average, or 0.16% (HSE06 by 0.26 eV and PBEsol by 0.53 eV), and by 0.5 at most. That met our own marks. It had no case like this one, with such a species on this sort of substrate, so these values' errors may be larger. The scale of Ga and Al is set in a metallic crystal, and carries over to other materials less well. On such scales r²SCAN's binding energies of gases were off from measurements by -0.1 to +0.1 eV for Sn, -1.2 to -0.3 eV for Ti, -1.1 to -0.3 eV for Cr, +0.3 to +0.4 eV for Fe and +0.2 to +0.9 eV for Co (at most 0.3%), and no other element was tested. A distance between such a line and another element's has that error too, and shifts between like compounds should be surer. On the molecules by which we chose the PAW files, r²SCAN's shifts differed on average from those of all-electron PySCF, whose whole core relaxes, by 0.04 eV for Ga (2%; 4 molecules; 0.29 eV in the final-state part alone), 0.05 eV for C (1%; 10 molecules; 0.03 eV in the final-state part alone), 0.15 eV for Al (6%; 6 molecules; 0.09 eV in the final-state part alone) and 0.04 eV for N (1%; 8 molecules; 0.02 eV in the final-state part alone). In tests on a few insulators and semiconductors, a line moved by 0.03 eV on average and 0.16 at most with the holes twice as far apart, at the same coverage (21 holes, in PBEsol); by 0.03 eV on average and 0.10 at most with a thicker slab (9 holes, in PBEsol); by 0.01 eV on average and 0.08 at most with a finer k-mesh (15 holes, in PBEsol); by 0.03 eV on average and 0.13 at most with a cutoff of 600 eV and exact projectors (9 holes, in r²SCAN). Between our thin slabs of one compound, the distance of the substrate's own lines from each other varies by up to about 0.4 eV (0.7 in SrTiO₃). No shift of a surface species from a free molecule was checked against measurements, and such a one also has the error of the face's vacuum level. The lines are for this coverage, and include the field of the species in the other cells. In three PBEsol tests outside metals, a quarter of the coverage moved a line by 0.14 to 0.37 eV, or 14 to 27% of the species' change to the vacuum level. A line also depends on its structure: bonds 0.02 Å shorter moved one molecule's Hf 4f by 0.22 eV.", "substrate": {"about": "Its own lines are of a hole on one atom near the clean slab's middle, which is only 4 Å under its outermost atoms, moved by their initial-state shifts to the mean of that element's atoms there.", "binding_energy_eV": {"Al 2p3/2": {"r²SCAN": 77.53, "HSE06": 77.4, "PBEsol": 77.48}, "N 1s": {"r²SCAN": 401.11, "HSE06": 401.12, "PBEsol": 401.35}}, "electronic_permittivity_in_the_slab's_middle_in_r²SCAN": 4.3, "change_of_the_vacuum_level_from_the_clean_face's_in_r²SCAN_eV": -0.76}, "lines": [{"line": "Ga 2p3/2", "atom": "Ga1", "which_is": "Ga in GaEt3, bonded to 3 C, and to N of the surface", "atoms_like_it_with_itself": 1, "bond_lengths_ang": {"C": [1.98, 1.99, 2.31], "surface N": [1.97]}, "height_over_the_clean_face's_outermost_heavy_atom_ang": 2.0, "binding_energy_eV": {"r²SCAN": 1121.81, "HSE06": 1121.79, "PBEsol": 1121.68}, "shifts": [{"from": "free GaEt3's Ga bonded to 3 C", "eV": {"r²SCAN": -0.95, "HSE06": -0.97, "PBEsol": -0.98}, "initial-state_part_in_r²SCAN_eV": 0.35, "final-state_part_in_r²SCAN_eV": -1.3}], "in_r²SCAN": {"bader_charge_without_and_with_the_hole_e": [1.32, 1.56], "species'_gain_of_bader_electrons_with_the_hole": 0.25, "correction_for_the_hole's_images_already_included_eV": 3.7}}, {"line": "C 1s", "atom": "C2", "which_is": "C in GaEt3, bonded to 2 H, C and Ga, and to Al of the surface", "atoms_like_it_with_itself": 1, "bond_lengths_ang": {"H": [1.1, 1.11], "C": [1.54], "Ga": [2.31], "surface Al": [2.14]}, "height_over_the_clean_face's_outermost_heavy_atom_ang": 2.0, "binding_energy_eV": {"r²SCAN": 289.05, "HSE06": 289.05, "PBEsol": 289.15}, "shifts": [{"from": "free GaEt3's C bonded to 2 H, C and Ga", "eV": {"r²SCAN": -0.44, "HSE06": -0.46, "PBEsol": -0.46}, "initial-state_part_in_r²SCAN_eV": 0.93, "final-state_part_in_r²SCAN_eV": -1.37}], "in_r²SCAN": {"bader_charge_without_and_with_the_hole_e": [-0.71, -1.34], "species'_gain_of_bader_electrons_with_the_hole": 0.2, "correction_for_the_hole's_images_already_included_eV": 3.68}}, {"line": "C 1s", "atom": "C3", "which_is": "C in GaEt3, bonded to 2 H, C and Ga", "atoms_like_it_with_itself": 2, "bond_lengths_ang": {"H": [1.09, 1.1], "C": [1.53], "Ga": [1.99]}, "height_over_the_clean_face's_outermost_heavy_atom_ang": 2.8, "binding_energy_eV": {"r²SCAN": 288.84, "HSE06": 288.83, "PBEsol": 288.93}, "shifts": [{"from": "free GaEt3's C bonded to 2 H, C and Ga", "eV": {"r²SCAN": -0.64, "HSE06": -0.69, "PBEsol": -0.68}, "initial-state_part_in_r²SCAN_eV": 0.53, "final-state_part_in_r²SCAN_eV": -1.17}], "in_r²SCAN": {"bader_charge_without_and_with_the_hole_e": [-0.37, -1.16], "species'_gain_of_bader_electrons_with_the_hole": 0.17, "range_of_the_like_atoms'_initial-state_shifts_from_this_one_eV": [0.0, 0.12], "correction_for_the_hole's_images_already_included_eV": 3.84}}, {"line": "C 1s", "atom": "C4", "which_is": "C in GaEt3, bonded to 3 H and C", "atoms_like_it_with_itself": 3, "bond_lengths_ang": {"H": [1.09, 1.1, 1.11], "C": [1.53]}, "height_over_the_clean_face's_outermost_heavy_atom_ang": 2.7, "binding_energy_eV": {"r²SCAN": 290.16, "HSE06": 290.14, "PBEsol": 290.1}, "shifts": [{"from": "free GaEt3's C bonded to 3 H and C", "eV": {"r²SCAN": -0.17, "HSE06": -0.19, "PBEsol": -0.24}, "initial-state_part_in_r²SCAN_eV": 1.32, "final-state_part_in_r²SCAN_eV": -1.49}], "in_r²SCAN": {"bader_charge_without_and_with_the_hole_e": [-0.01, -1.07], "species'_gain_of_bader_electrons_with_the_hole": 0.15, "range_of_the_like_atoms'_initial-state_shifts_from_this_one_eV": [-0.03, 0.28], "correction_for_the_hole's_images_already_included_eV": 3.8}}, {"line": "Al 2p3/2", "atom": "Al5", "which_is": "surface Al bonded to 3 N, and to C of the species", "atoms_like_it_with_itself": 1, "bond_lengths_ang": {"N": [1.85, 1.88, 1.88], "species C": [2.14]}, "height_over_the_clean_face's_outermost_heavy_atom_ang": 0.0, "binding_energy_eV": {"r²SCAN": 78.12, "HSE06": 78.01, "PBEsol": 78.02}, "shifts": [{"from": "the substrate's own line", "eV": {"r²SCAN": 0.59, "HSE06": 0.61, "PBEsol": 0.54}, "initial-state_part_in_r²SCAN_eV": 0.56, "final-state_part_in_r²SCAN_eV": 0.03}], "in_r²SCAN": {"bader_charge_without_and_with_the_hole_e": [2.39, 2.57], "correction_for_the_hole's_images_already_included_eV": 3.47}}, {"line": "N 1s", "atom": "N6", "which_is": "surface N bonded to 3 Al, and to Ga of the species", "atoms_like_it_with_itself": 1, "bond_lengths_ang": {"Al": [1.86, 1.88, 1.88], "species Ga": [1.97]}, "height_over_the_clean_face's_outermost_heavy_atom_ang": 0.0, "binding_energy_eV": {"r²SCAN": 401.04, "HSE06": 401.06, "PBEsol": 401.28}, "shifts": [{"from": "the substrate's own line", "eV": {"r²SCAN": -0.07, "HSE06": -0.06, "PBEsol": -0.08}, "initial-state_part_in_r²SCAN_eV": -0.04, "final-state_part_in_r²SCAN_eV": -0.03}], "in_r²SCAN": {"bader_charge_without_and_with_the_hole_e": [-2.21, -1.68], "correction_for_the_hole's_images_already_included_eV": 3.49}}], "agreement_of_the_functionals": {"shifts_whose_sign_they_agree_on": 5, "shifts_whose_sign_they_disagree_on": 0, "other_shifts_within_0.1_eV_of_zero_in_one_or_more": 1, "their_mean_span": "0.04 eV, or 9% of the shifts' mean size"}, "clean_face's_top_atoms'_binding_energies_in_r²SCAN_eV": ["N bonded to 3 Al, 0.0 Å deep: 400.17", "Al bonded to 3 N, 0.2 Å deep: 78.31", "Al bonded to 4 N, 0.8 Å deep: 77.14", "N bonded to 4 Al, 0.8 Å deep: 401.69"], "structure": {"about": "In Å, with z along the outward normal. The atoms with lines are numbered, and the rest of the species and the slab's nearest atoms follow.", "cell_ang": [[10.556, 0.0, 0.0], [-4.685, 8.773, 0.0], [0.0, 0.0, 23.0]], "atoms": ["Ga1 0.00 0.00 0.00", "C2 1.68 -1.59 0.03", "C3 -1.49 -1.02 0.85", "C4 -1.47 -2.54 0.69", "Al5 0.98 -1.43 -1.98", "N6 0.03 0.19 -1.96", "C -0.65 2.65 0.66", "C 0.57 1.73 0.78", "H -0.43 3.72 0.56", "H -1.30 2.37 -0.21", "H -1.34 2.54 1.50", "H 0.88 1.67 1.83", "H 1.41 2.10 0.20", "H -0.90 -3.03 1.48", "H -2.48 -2.98 0.70", "H -0.95 -2.90 -0.21", "H -2.41 -0.62 0.42", "H -1.49 -0.77 1.92", "C 3.07 -0.94 0.24", "H 3.82 -1.38 -0.44", "H 3.04 0.16 0.16", "H 3.49 -1.15 1.23", "H 1.19 -1.68 1.01", "H 1.83 -2.65 -0.23", "N 2.59 -1.24 -2.88", "Al -1.62 -0.01 -2.81", "Al 1.14 1.46 -2.79", "N -0.14 -2.69 -2.81", "Al -7.35 -5.69 -2.18", "Al -1.85 -2.78 -2.16", "Al 3.60 0.12 -2.15", "N -8.17 -4.14 -2.02", "N -5.43 -2.72 -2.01", "N -2.70 -1.23 -2.03", "N 2.77 1.68 -2.00", "Al -7.07 -2.91 -2.81", "N -8.35 -7.09 -2.84", "Al -9.82 -4.37 -2.77", "Al 2.29 -0.70 -4.67", "N -5.63 -5.65 -2.84", "N -1.32 -0.49 -4.64", "N 1.39 0.96 -4.63", "Al -0.42 -2.16 -4.65", "N 5.31 0.21 -2.83", "N -10.90 -5.64 -1.99", "Al -4.60 -4.26 -2.21", "Al -4.34 -1.46 -2.78", "N -2.88 -4.17 -2.83"]}, "run_times": ["the ground state of a slab in VASP, in PBEsol and then r²SCAN and then HSE06, with its answer to a field (118 atoms): 719 s on 16 vCPUs (AMD EPYC).", "a core hole of a slab in VASP, in PBEsol and then r²SCAN and then HSE06, 6 runs (118 atoms): 318 to 382 s each on 16 vCPUs (AMD EPYC, Intel Xeon)."]}